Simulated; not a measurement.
{"formula": "Y8Zn2In", "space_group": "C2/m", "property": "orbital make-up of the electronic states", "method": {"name": "r²SCAN, with Löwdin's projections of the states", "program": "our DFT code", "known_error": "In our tests on 61 crystals, our DFT code and VASP agreed within 0.05 eV on a centre and 1 point on a share nine times in ten, but another choice of orbitals often changes a share by 10 to 60% of itself, and typically moves a centre by 0.1 eV, or by 0.3 for an early metal's d and 0.7 for a metal's p."}, "notes": ["Our DFT code projects the states on free atoms' orbitals, made orthogonal by Löwdin's method, and our own script averages over energy, so counts and shares are approximate.", "A shell's centre is the mean energy of the middle 80% of its filled states, over all its element's atoms, and its marks are the means around their 10% and 90% points. Its count includes its share of the bonds, so a formally empty shell has one too.", "In our tests against measurement (in arXiv:1505.05245 and arXiv:2007.11150), r²SCAN put the d states of Zn and Cd 1.6 to 3.2 eV too high.", "Energies are from the Fermi level, and states are counted down to −17 eV. A shell may have gaps between its marks, so its centre is a mean and needn't be a level. Weight in a distant band can pull a mark far out, and the centre too.", "Densities of states are of both spins, and are converged to about 5%, except beside narrow peaks and in dips. Those at the Fermi level are averaged over about 0.1 eV, so beside a steep edge they take in its tail.", "The rest of the states lies in shells that aren't named, such as most elements' outer s, or in no orbital, as between the atoms. Most metals' empty p shells aren't projected on, so their neighbours' counts and shares take in part of that weight.", "The d shell of Y is wide enough to take in part of the neighbours' states, so its weight in the filled states and at the Fermi level can be too high.", "These states are calculated without spin–orbit coupling, which would split In 5p."], "structure": {"cell": {"a": 16.279, "b": 5.17, "c": 8.312, "beta": 118.5}, "sites": [["Y", "4i", 0.108, 0, 0.463], ["Y", "4i", 0.1853, 0, 0.967], ["Y", "4i", 0.3485, 0, 0.7863], ["Y", "4i", 0.4366, 0, 0.2759], ["Zn", "4i", 0.2853, 0, 0.3789], ["In", "2a", 0, 0, 0]], "relaxed_in": "r²SCAN", "starting_structure": "a calculated one from the Alexandria database"}, "values": {"filled_shells": {"Y 4d": {"electrons_per_atom": 2.2, "centre_eV": -1.17, "lower_mark_eV": -3.4, "upper_mark_eV": -0.2}, "Zn 3d": {"electrons_per_atom": 9.9, "centre_eV": -7.12, "lower_mark_eV": -7.2, "upper_mark_eV": -7.1}, "In 5s": {"electrons_per_atom": 1.2, "centre_eV": -5.61, "lower_mark_eV": -6.3, "upper_mark_eV": -3.7}, "In 5p": {"electrons_per_atom": 2.7, "centre_eV": -1.64, "lower_mark_eV": -3.0, "upper_mark_eV": -0.5}}, "states_at_the_fermi_level_per_eV_per_atom": 0.81, "mean_states_per_eV_per_atom_in_ranges_from_the_fermi_level": {"−1.5 to 0 eV": 0.98, "−0.3 to 0 eV": 0.81, "0 to 0.3 eV": 0.77, "0 to 1.5 eV": 1.01}, "shares_at_the_fermi_level_percent": {"Y 4d": 81, "In 5p": 5, "the rest": 14}, "states_at_the_fermi_level_per_eV_per_atom_of_its_element": {"Y 4d": 0.9, "Zn 3d": 0.011, "In 5s": 0.021, "In 5p": 0.41}}, "ground_state": {"method": "r²SCAN", "program": "our DFT code", "energy_above_hull_meV_per_atom": 47, "magnetic_order": "none"}, "notes_on_the_results": {"notes": ["Within 1.5 eV of the Fermi level the density of states, per eV and atom and averaged over about 0.1 eV, is highest (1.40) at +1.25 eV. Within 1.5 eV of the Fermi level it is lowest (0.71) at the lower end of that range."]}, "run_times": {"this_property": ["Our DFT code, r²SCAN single point with density of states (11 atoms, 245 k-points, 1,764-point k-mesh for the density of states): 66 s on 16 vCPUs (AMD EPYC)."]}}